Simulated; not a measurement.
{"material": "amorphous La₆₆Hf₂₂Ba₁₂ oxide", "family": "amorphous high-κ oxides", "design": {"base": "La", "second": "Hf", "second_percent": 22, "third": "Ba", "third_percent": 12, "fourth": null, "fourth_percent": 0, "nitrogen": 0}, "nominal_atomic_percent": {"Ba": 4.71, "Hf": 8.63, "La": 25.88, "O": 60.78}, "method": "One cell of this glass, which learned potentials quenched from the melt and DFT then relaxed. One cell's values scatter about the glass's. Springs kept the hot anions from pairing. So fast a quench leaves more disorder than a real glass has, and the composition may really crystallise or unmix. VASP then calculated the cells in r²SCAN+rVV10 at one k-point, without spin. A cell counts as relaxed if no force is over 0.15 eV/Å. A learned potential proposes how the ions follow a strain or a field, and directions in which it slides are pinned. That can leave one cell's modulus a fifth too high. The moduli are Voigt's averages, an upper bound. Neighbours are counted within 1.32 times the cation's usual distance to its three nearest anions, and their means are over the cations. The mean bond length averages each kind of bond's median. The formation energy is from the elements' crystals and molecules, whose runs had their own cutoff and k-meshes, with no correction. The electrons' responses are plain r²SCAN's. The spectrum is of independent electrons on a finer mesh, with the empty bands raised by HSE06's shift. Tauc's line is fitted where α is 30,000 to 200,000 per cm, and no gap is given where it ends well below the cells' lowest transitions. The index is at 633 nm, from ε∞ in a finite field, with that spectrum's dispersion.", "check_against_measurements": {"summary": "Against measurements on dense films and bulk glasses of oxides and oxynitrides, this method's mean error, and its root-mean-square error in a change, were: density 1% low and 5% (45 cases); Young's modulus 18% low and 21% (29 cases); index 1% high and 3% (34 cases); dielectric constant κ 3% low and 37% (76 cases); Tauc gap 13% low and 23% (31 cases, and 1 with no value). Over amorphous materials of all sorts, they were 1% high and 2% for 50 bond lengths, and 1% high and 13% for 53 coordination numbers. No formation energy or thermal conductivity was compared.", "properties": {"density": {"bar": "met", "least_change_taken_as_resolved": "12%"}, "Young's modulus": {"bar": "missed, with an error in a change of 21% (23% among films), against a bar of 11% and 64% for predicting no change", "least_change_taken_as_resolved": "26%"}, "refractive index": {"bar": "missed, with an error in a change of 4.1% among films, against a bar of 3.5% and 19% for predicting no change", "least_change_taken_as_resolved": "7%"}, "dielectric constant κ": {"bar": "missed, with an error in a change of 37% (45% among films), against a bar of 15% and 90% for predicting no change", "least_change_taken_as_resolved": "57%"}, "Tauc gap": {"bar": "missed, with an error in a change of 23%, against a bar of 9% and 39% for predicting no change", "least_change_taken_as_resolved": "26%"}, "mean bond length": {"bar": "missed, with an error in a change of 2.7% among films, against a bar of 2% and 22% for predicting no change", "least_change_taken_as_resolved": "4%"}, "mean coordination number": {"bar": "missed, with an error in a change of 13% (15% among films), against a bar of 10% and 69% for predicting no change", "least_change_taken_as_resolved": "17%"}}}, "known_limit": "In the comparison with measurements, five of nine films with much La or Zr had a calculated κ of 1.6 to 1.8 times the measured one, though two of LaLuO₃ had a third too little. So a rise in κ that comes from adding either may not be real.", "atoms_in_the_cell": {"Ba": 5, "Hf": 8, "La": 26, "O": 60}, "density_g_per_cm3": 6.656, "youngs_modulus_gpa": 69.606, "mean_coordination": 6.359, "mean_bond_length_angstrom": 2.416, "formation_energy_ev_per_atom": -3.623, "bulk_modulus_gpa": 79.883, "shear_modulus_gpa": 25.689, "failures": [], "structure_from_the_learned_potential": {"cubic_cell_side_angstrom": 12.042, "positions_angstrom": {"Ba": [[2.67, 0.417, 8.148], [7.047, 0.315, 9.345], [0.036, 7.745, 7.477], [3.868, 9.184, 7.549], [11.656, 5.451, 2.882]], "Hf": [[11.519, 4.535, 6.348], [1.877, 0.247, 1.266], [7.164, 9.529, 1.096], [0.178, 11.621, 10.436], [0.877, 2.849, 11.554], [8.406, 6.299, 1.497], [2.861, 3.194, 2.031], [5.42, 6.103, 7.51]], "La": [[10.856, 2.116, 8.697], [2.2, 4.259, 8.196], [7.889, 3.974, 8.311], [10.284, 11.993, 1.735], [1.401, 9.449, 4.336], [9.222, 2.172, 5.141], [3.771, 6.868, 1.293], [4.101, 10.211, 11.519], [5.678, 8.564, 4.04], [5.23, 2.58, 6.356], [10.554, 10.847, 7.342], [8.393, 6.055, 5.039], [4.472, 3.264, 10.821], [9.623, 9.309, 10.846], [9.955, 9.093, 3.769], [6.405, 6.434, 10.786], [3.893, 0.052, 4.146], [3.147, 6.252, 5.15], [10.755, 5.691, 10.516], [0.873, 1.561, 5.25], [7.664, 8.564, 7.469], [6.025, 4.28, 3.029], [8.667, 3.169, 11.864], [0.606, 8.991, 0.729], [6.21, 0.83, 1.38], [7.299, 11.504, 5.15]], "O": [[11.24, 7.831, 11.247], [0.049, 8.145, 2.808], [5.245, 4.826, 5.833], [7.254, 4.731, 1.01], [3.513, 4.88, 2.976], [9.471, 6.872, 3.069], [0.842, 1.409, 9.902], [10.843, 0.89, 6.541], [8.498, 5.271, 10.234], [11.153, 10.621, 11.864], [7.558, 6.133, 7.223], [2.119, 1.607, 2.97], [11.268, 3.291, 4.665], [9.154, 9.865, 1.505], [9.412, 11.773, 4.012], [8.011, 8.682, 5.105], [11.357, 9.463, 5.571], [8.545, 1.382, 1.34], [0.654, 10.564, 8.845], [2.681, 8.346, 0.018], [3.435, 6.189, 7.672], [5.483, 8.413, 0.697], [10.368, 11.89, 9.551], [1.204, 4.029, 1.201], [0.11, 1.125, 0.515], [8.691, 2.354, 9.665], [8.085, 10.841, 7.286], [3.475, 7.992, 3.417], [3.263, 1.757, 5.666], [1.364, 5.044, 5.793], [4.665, 5.382, 11.804], [5.921, 1.23, 4.207], [9.686, 8.705, 8.623], [5.16, 10.526, 5.419], [9.954, 5.264, 0.795], [1.962, 11.452, 5.431], [5.851, 7.706, 8.871], [11.09, 3.414, 10.9], [5.332, 7.624, 6.1], [1.84, 11.09, 11.647], [4.406, 10.999, 9.428], [2.068, 8.141, 6.031], [2.698, 2.015, 0.271], [9.777, 3.606, 7.0], [11.842, 5.262, 8.327], [3.831, 11.655, 1.56], [2.076, 4.01, 10.442], [6.765, 6.563, 2.99], [10.658, 6.176, 5.634], [8.022, 3.954, 4.181], [0.649, 2.804, 7.213], [6.755, 10.89, 11.822], [7.373, 1.8, 6.811], [6.336, 1.96, 11.403], [0.742, 11.022, 2.34], [8.078, 7.759, 0.141], [5.772, 4.799, 9.083], [6.577, 10.446, 2.753], [4.052, 2.561, 8.511], [4.815, 2.744, 1.758]]}}, "structure_relaxed_by_dft": {"cubic_cell_side_angstrom": 11.86, "positions_angstrom": {"Ba": [[2.941, 0.643, 8.142], [7.057, 0.229, 9.291], [0.849, 7.967, 7.533], [4.203, 9.184, 7.693], [11.69, 5.17, 2.739]], "Hf": [[11.01, 4.843, 6.209], [1.396, 0.31, 1.439], [6.901, 9.001, 1.225], [0.112, 11.497, 10.267], [1.048, 2.823, 11.136], [9.027, 6.695, 1.047], [2.886, 3.081, 1.928], [5.145, 5.991, 7.402]], "La": [[10.671, 2.163, 8.45], [2.147, 4.507, 7.86], [7.559, 3.714, 8.299], [9.698, 11.352, 1.824], [1.438, 9.477, 4.092], [8.94, 2.121, 4.804], [3.342, 6.588, 0.999], [3.762, 10.087, 11.725], [5.133, 8.656, 4.038], [5.517, 2.662, 5.882], [10.58, 10.676, 7.158], [7.555, 6.006, 4.577], [4.698, 2.999, 10.533], [9.168, 9.43, 10.408], [9.838, 8.46, 4.062], [6.297, 6.405, 10.652], [3.889, 0.199, 4.137], [3.017, 6.136, 4.801], [10.589, 5.919, 9.972], [0.802, 1.724, 5.197], [8.282, 7.62, 7.487], [6.046, 4.199, 1.971], [9.035, 3.14, 0.107], [0.291, 8.843, 0.755], [6.535, 0.731, 1.892], [7.315, 10.994, 5.618]], "O": [[10.459, 7.636, 11.62], [0.046, 7.885, 2.821], [4.082, 4.515, 6.402], [7.632, 5.247, 0.606], [3.576, 4.79, 2.801], [9.332, 6.314, 2.972], [0.879, 1.359, 9.594], [10.699, 0.911, 6.273], [8.387, 5.714, 9.436], [10.743, 10.471, 11.611], [7.016, 5.36, 6.767], [1.693, 1.856, 2.913], [10.812, 3.517, 4.565], [8.943, 8.918, 1.851], [9.087, 11.119, 4.104], [7.729, 8.532, 5.286], [11.437, 9.192, 5.597], [8.731, 1.649, 2.07], [0.744, 10.467, 8.692], [2.278, 8.185, 11.647], [3.238, 6.65, 7.866], [5.198, 8.234, 0.21], [10.198, 11.751, 9.29], [1.573, 4.203, 0.786], [11.792, 1.316, 0.292], [8.624, 2.399, 9.852], [8.202, 10.13, 7.794], [3.244, 7.757, 2.941], [3.408, 1.796, 5.725], [0.928, 5.464, 5.361], [4.756, 4.92, 0.111], [6.255, 0.869, 4.258], [10.199, 8.171, 8.724], [5.024, 10.48, 5.598], [10.24, 5.149, 0.557], [1.79, 11.502, 5.222], [6.048, 7.547, 8.452], [11.264, 3.625, 10.347], [5.245, 6.865, 5.497], [1.551, 10.944, 11.655], [4.397, 10.959, 9.715], [2.689, 8.381, 5.611], [2.696, 1.783, 0.32], [9.553, 3.685, 7.044], [11.833, 5.591, 7.992], [2.911, 11.04, 2.181], [2.52, 3.468, 9.873], [6.629, 7.411, 2.573], [9.742, 6.385, 5.803], [7.075, 3.761, 4.158], [0.535, 3.108, 7.006], [7.547, 10.793, 0.245], [7.585, 1.524, 6.664], [6.547, 2.519, 0.276], [0.078, 10.974, 2.373], [7.824, 7.886, 11.564], [5.457, 4.801, 9.085], [5.831, 10.291, 2.389], [5.338, 2.049, 8.487], [4.643, 2.206, 2.364]]}}, "run_times": ["melt and quench on the learned potential PET-MAD-S 1.6 (with VASP's single points, to correct its pressure), 6 runs (99 to 102 atoms): 7,692 to 18,655 s each on 4 vCPUs (AMD EPYC).", "r²SCAN+rVV10 relaxation in VASP, 6 runs (99 to 102 atoms): 883 to 12,701 s each on 16 vCPUs (AMD EPYC, Intel Xeon).", "r²SCAN response to a field in VASP, 4 runs (99 to 102 atoms): 2,644 to 4,898 s each on 16 vCPUs (AMD EPYC, Intel Xeon).", "r²SCAN+rVV10 force constants in VASP, 4 runs (99 to 102 atoms): 1,084 to 2,257 s each on 16 vCPUs (AMD EPYC).", "r²SCAN+rVV10 elastic constants in VASP, 6 runs (99 to 102 atoms): 2,524 to 5,845 s each on 16 vCPUs (AMD EPYC, Intel Xeon).", "HSE06 levels in VASP, 4 runs (99 to 102 atoms): 401 to 592 s each on 16 vCPUs (AMD EPYC, Intel Xeon).", "r²SCAN optical spectrum in VASP, 4 runs (99 to 102 atoms): 1,202 to 2,177 s each on 16 vCPUs (AMD EPYC, Intel Xeon)."]}